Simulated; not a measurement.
{"formula": "Zn11AlSn", "space_group": "C2/m", "property": "Bader charges", "method": {"name": "r²SCAN, with Bader's analysis of the density", "program": "our DFT code", "known_error": "In our tests on over 100 crystals, our DFT code's and VASP's mean charges of an element differed by 0.01 e in the median, and by about 0.3 e at most, in perchlorates, where our DFT code's match a calculation with all the electrons."}, "notes": ["Sites are numbered by element in the order of the structure's list, and are given only where an element's atoms differ by 0.05 e or more.", "A Bader charge is not an oxidation state: in a salt it's usually smaller, and in an alloy it also counts how the atoms share the space.", "Our own script averages the atoms' charges, and gives any maximum of the density on a bond between two like atoms of a non-metal or metalloid to those atoms.", "Electrons between the atoms, as in an electride, count as an atom's unless the density has a maximum there.", "The values leave out spin–orbit coupling.", "The remaining notes are on the crystal's structure and ground state.", "r²SCAN puts grey tin, the reference for Sn, about 0.1 eV per atom too far below white tin, the metal (against the real difference in Mehl et al., arXiv:2010.07168). So a metal's formation energy can be about 0.1 eV too high for each Sn atom, as our fit to measured intermetallics also finds, with a wide scatter. That changes its energy above the hull only where elemental Sn is a competing phase."], "values": {"mean_charges_e": {"Zn": -0.11, "Al": 0.91, "Sn": 0.31}, "charges_of_unlike_sites_e": {"Zn1": -0.31, "Zn2": -0.06, "Zn3": -0.16, "Zn4": -0.04}, "mean_basin_volumes_Å3": {"Zn": 15.5, "Al": 11.6, "Sn": 23.9}}, "structure": {"cell": {"a": 5.209, "b": 12.573, "c": 6.784, "beta": 112.32}, "sites": [["Zn", "2a", 0, 0, 0], ["Zn", "4f", 0.25, 0.25, 0.5], ["Zn", "8j", 0.1082, 0.1139, 0.7237], ["Zn", "8j", 0.1765, 0.3229, 0.8534], ["Al", "2b", 0, 0.5, 0], ["Sn", "2d", 0, 0.5, 0.5]], "relaxed_in": "r²SCAN", "starting_structure": "a calculated one from the Alexandria database"}, "ground_state": {"method": "r²SCAN", "program": "our DFT code", "energy_above_hull_meV_per_atom": 91, "magnetic_order": "none"}, "run_times": {"this_property": ["Our DFT code, r²SCAN single point with Bader charges (13 atoms, 450 k-points): 21 s on 16 vCPUs (AMD EPYC)."]}}